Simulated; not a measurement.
{"formula": "RbGaUBr6", "space_group": "P-31c", "property": "effective masses", "method": {"name": "r²SCAN+U without spin–orbit coupling or phonons, as the bare bands' conductivity masses, averaged over each edge's carriers at 300 K", "program": "The DFT code and BoltzTraP2 26.3.1"}, "notes": ["A carrier's mass is the harmonic mean over directions.", "The distance to the next band is the least at one k-point, among the states within 0.1 eV of the edge.", "A density-of-states mass is that of one band with both spins which would hold as many carriers.", "The moments are held in their order, which a real crystal may have lost at 300 K. Another order, even of nearly the same energy, can halve or double a heavy mass.", "Values are capped at 50 mₑ. A heavier mass is only rough, and the interpolation's noise can make it far too light.", "These masses can depend strongly on the U, and with the same U two codes differed by a quarter in one of our tests. Real carriers in such a crystal may hop as small polarons, which are left out.", "In reality an actinide's 5f bands are much changed by spin–orbit coupling and by correlation, which are left out, so the figures for any edge that is made of them are only a rough guide.", "Coordinates of k are in the reciprocal axes of the conventional cell.", "The remaining notes are on the crystal's structure and ground state.", "The ground state's moments on uranium are the spins alone, without the orbital moments that spin–orbit coupling brings. The real moments on uranium, and their order, may be quite different, or they may vanish.", "In our tests on UO₂, CeO₂ and CeF₃, the gap in r²SCAN+U was about 1 to 3 eV too narrow (against the measured gaps in Chen and Kaltsoyannis, J. Phys. Chem. C 126, 11426, 2022; Lukens et al., Chemical Science, 2023; and Itoh et al., Journal of Luminescence, 2009).", "With spin–orbit coupling a gap in r²SCAN+U is usually too narrow, so it needn't be nearer the real one than the gap without.", "r²SCAN+U can choose the wrong magnetic order, or give one to a crystal that really has none."], "caution": "Some of these results are doubtful; see the notes after them.", "values": {"electron_mass_mₑ": "over 50", "electron_masses_by_direction_mₑ": {"in the ab plane": "over 50", "along c": "over 50"}, "electron_density_of_states_mass_mₑ": 15, "effective_density_of_conduction_states_at_300_K_per_cm3": 1.5e+21, "conduction_bottom_at": "near k = (0.36, 0.29, 0.11)", "distance_to_the_next_conduction_band_of_its_spin_eV": 0.0, "distance_to_the_conduction_bottom_of_the_other_spin_eV": 0.99, "hole_mass_mₑ": 5.2, "hole_masses_by_direction_mₑ": {"in the ab plane": 3.5, "along c": "over 50"}, "hole_density_of_states_mass_mₑ": 4.1, "effective_density_of_valence_states_at_300_K_per_cm3": 2.1e+20, "valence_top_at": "Γ", "distance_to_the_next_valence_band_of_its_spin_eV": 0.0, "distance_to_the_valence_top_of_the_other_spin_eV": 0.26}, "structure": {"cell": {"a": 7.764, "c": 14.138}, "sites": [["Rb", "2b", 0, 0, 0], ["Ga", "2c", "1/3", "2/3", 0.25], ["U", "2d", "2/3", "1/3", 0.25], ["Br", "12i", 0.029, 0.3849, 0.6354]], "relaxed_in": "r²SCAN+U (U = 1 eV on uranium)", "starting_structure": "a calculated one from the Alexandria database"}, "ground_state": {"method": "r²SCAN+U", "program": "dft", "energy_above_hull_meV_per_atom": 107, "magnetic_order": "ferromagnetic", "kind_of_order_is_decided_in_this_method": false}, "notes_on_the_results": {"notes": ["Electrons, whose edge lies at a point near k = (0.36, 0.29, 0.11): 84 mₑ in the ab plane and 110 along c, with a harmonic mean of 92. Their density-of-states mass, that of one band with both spins which would hold as many carriers as all their valleys do, is 15.5 mₑ. At the edge's own wavevector, the next band of its spin lies 0.03 eV higher. Among the states within 0.1 eV of the edge, that vertical distance falls to zero. The other spin's edge lies about 0.99 eV higher.", "Holes, whose edge lies at Γ: 3.54 mₑ in the ab plane and 71 along c, with a harmonic mean of 5.18. Their density-of-states mass, that of one band with both spins which would hold as many carriers as all their valleys do, is 4.07 mₑ. At the edge's own wavevector, the next band of its spin lies 0.04 eV lower. Among the states within 0.1 eV of the edge, that vertical distance falls to zero. The other spin's edge lies about 0.26 eV lower.", "The gap of these bands, 1.47 eV, is well under HSE06's, 2.62, so their edges may be other states than the real ones, or have other shapes.", "The remaining notes are on the crystal's structure and ground state.", "The magnetic order is undecided, since the lowest states are too close to rank with confidence. The spins lie 7.8 Å or more apart and hardly couple, so they would be paramagnetic at all but the lowest temperatures."], "on_the_method": {"known_error": "We have no test on magnets or on bands as narrow as its electrons' and holes', whose masses depend strongly on the functional and the U, and whose real carriers often hop as small polarons."}}, "run_times": {"this_property": ["r²SCAN+U single point with band energies, 6 runs (18 atoms, 75 k-points, spin-polarised): from 23 s (bands at 12 k-points) to 4.6 min (bands at 320 k-points) on 16 vCPUs, summing to 10 min.", "BoltzTraP2, band interpolation and Boltzmann transport (18 atoms, 12 bands, 102 irreducible k-points): 3 s on 4 vCPUs (AMD EPYC).", "Together these used 2.8 vCPU-hours."]}}